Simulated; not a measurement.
{"material": "V(110) on MoN-ended MoN(11−20) (δ-MoN structure)", "family": "metal films on ceramics with which they would react", "design": {"metal": "V(110)", "substrate": "MoN(11-20):MoN"}, "interface": "V(110) on MoN-ended MoN(11−20) (δ-MoN structure)", "metal_structure": "bcc", "model": "A clean film on a clean face, at 0 K. It is strained to a common cell with at least six of its atoms to a layer, and never to a smaller one or a multiple of that, even where the two lattices match, so it usually meets the face at many different sites. The work of adhesion is the work to part them, or twice the metal's surface energy if that is less. The contact angle follows from it by the Young–Dupré equation.", "method": "r²SCAN+rVV10 with PAW at 450 eV, in the DFT code. The learned potential PET-MAD searched for the face's reconstruction and the film's placing, and DFT relaxed the lowest that it found, with the ceramic's lower half held and the film's outer layers rigid. There is no dipole correction. Each material's crystal and surface energy, and an insulator's band edges, were calculated once beforehand, and aren't among this design's timed runs.", "check_against_measurements": {"summary": "This method failed its check. On 45 pairs that would react, changes in the work of adhesion were 1.3 J/m² from those of liquid drops, mostly read at second hand, where 0.45 was allowed and predicting none gives 0.94. Under half of the large changes had the right sign. The drops' works were divided by 0.78, for temperature. A real drop lies on the products of its reaction, while this film lies on the unreacted crystal. The angle was not scored, and the height and any barrier are unchecked.", "properties": {}}, "warnings": ["This face's ending names its highest atoms, or an ionic crystal's highest cation, which needn't make up its whole outer plane."], "work_of_adhesion_J_per_m2": 5.16, "work_to_part_J_per_m2": 5.16, "work_to_part_before_sides_relax_J_per_m2": 6.25, "work_to_part_by_PET_MAD_J_per_m2": 4.66, "given_back_as_sides_relax_J_per_m2": {"film": 0.47, "ceramic": 0.62}, "contact_angle_degrees": 40, "metal_surface_energy_J_per_m2": 2.92, "ceramic_surface_energy_mean_of_both_faces_J_per_m2": 2.89, "first_layer_above_highest_ceramic_atom_angstrom": 1.62, "first_layer_to_nearest_ceramic_atom": {"V–Mo": {"least_angstrom": 2.5, "mean_angstrom": 2.63, "film_atoms": 18, "film_atoms_near_the_least": 17, "near_means_within_angstrom": 0.35}, "V–N": {"least_angstrom": 2.01, "mean_angstrom": 2.36, "film_atoms": 18, "film_atoms_near_the_least": 14, "near_means_within_angstrom": 0.35}}, "in_the_top_angstrom_of_a_cell_of_the_bare_face": "4 N and 4 Mo", "area_angstrom2": 111.6, "film_principal_strains": [0.0172, -0.0264], "angle_as_laid_between_film_shortest_in_plane_bond_and_face_shortest_repeat_degrees": 12.4, "k_mesh": [3, 2, 1], "crystals": ["MoN is indexed in P63mc, with a = 5.723 Å, c = 5.630 Å, as DFT relaxed it. It started from the Crystallography Open Database's entry 1532798, which PET-MAD relaxed first."], "structure_relaxed_by_PET_MAD": {"cell_angstrom": [[-9.913, 0.0, 0.0], [0.0, -11.26, 0.0], [0.0, 0.0, 27.572]], "elements": ["Mo", "Mo", "Mo", "Mo", "N", "N", "N", "N", "N", "N", "N", "N", "Mo", "Mo", "Mo", "Mo", "Mo", "Mo", "N", "N", "N", "N", "N", "N", "Mo", "Mo", "Mo", "Mo", "N", "N", "Mo", "Mo", "Mo", "Mo", "Mo", "Mo", "N", "N", "N", "N", "N", "N", "N", "N", "Mo", "Mo", "Mo", "Mo", "N", "N", "N", "N", "N", "N", "Mo", "Mo", "Mo", "Mo", "Mo", "Mo", "Mo", "Mo", "N", "N", "Mo", "Mo", "Mo", "Mo", "N", "N", "N", "N", "N", "N", "N", "N", "Mo", "Mo", "Mo", "Mo", "N", "N", "N", "N", "Mo", "Mo", "N", "N", "Mo", "Mo", "Mo", "Mo", "Mo", "Mo", "N", "N", "V", "V", "V", "V", "V", "V", "V", "V", "V", "V", "V", "V", "V", "V", "V", "V", "V", "V", "V", "V", "V", "V", "V", "V", "V", "V", "V", "V", "V", "V", "V", "V", "V", "V", "V", "V", "V", "V", "V", "V", "V", "V", "V", "V", "V", "V", "V", "V", "V", "V", "V", "V", "V", "V", "V", "V", "V", "V", "V", "V", "V", "V", "V", "V", "V", "V", "V", "V", "V", "V", "V", "V"], "positions_angstrom": [[-7.475, -2.779, 6.731], [-7.475, -8.408, 6.731], [-2.439, -11.222, 6.731], [-2.439, -5.592, 6.731], [-3.948, -4.278, 6.703], [-3.948, -9.908, 6.703], [-5.965, -1.464, 6.704], [-5.965, -7.094, 6.704], [-2.324, -1.337, 5.5], [-2.324, -6.967, 5.5], [-7.59, -4.153, 5.5], [-7.59, -9.783, 5.5], [-7.416, -11.231, 6.699], [-7.416, -5.601, 6.699], [-2.496, -2.785, 6.699], [-2.496, -8.415, 6.699], [-4.79, -2.896, 7.994], [-4.79, -8.526, 7.994], [-6.64, -4.12, 8.051], [-6.64, -9.75, 8.051], [-3.273, -1.305, 8.051], [-3.273, -6.935, 8.051], [-8.922, -1.385, 6.776], [-8.922, -7.015, 6.776], [-9.874, -5.629, 8.04], [-9.874, -11.259, 8.04], [-0.04, -2.813, 8.04], [-0.04, -8.443, 8.04], [-0.991, -4.2, 6.777], [-0.991, -9.83, 6.777], [-5.124, -0.081, 7.994], [-5.124, -5.71, 7.994], [-2.546, -2.824, 9.38], [-2.546, -8.454, 9.38], [-7.367, -0.009, 9.38], [-7.367, -5.639, 9.38], [-9.088, -4.269, 9.497], [-9.088, -9.899, 9.497], [-0.826, -1.454, 9.497], [-0.826, -7.084, 9.497], [-5.782, -1.454, 9.498], [-5.782, -7.084, 9.498], [-4.131, -4.269, 9.498], [-4.131, -9.899, 9.498], [-2.41, -0.009, 9.615], [-2.41, -5.639, 9.615], [-7.503, -2.824, 9.615], [-7.503, -8.454, 9.615], [-1.662, -4.104, 10.92], [-1.672, -9.75, 10.942], [-8.241, -1.314, 10.929], [-8.259, -6.924, 10.914], [-3.281, -1.504, 10.929], [-3.284, -7.095, 10.947], [-9.802, -2.798, 10.847], [-9.806, -8.437, 10.857], [-4.932, -5.657, 10.856], [-4.874, -11.295, 10.886], [-4.993, -2.852, 10.837], [-4.997, -8.47, 10.856], [-0.107, 0.007, 10.859], [-0.122, -5.616, 10.87], [-6.631, -4.275, 10.937], [-6.609, -9.936, 10.92], [-7.464, -2.808, 12.392], [-7.471, -8.441, 12.286], [-2.475, -11.264, 12.318], [-2.424, -5.617, 12.331], [-4.105, -4.259, 12.346], [-4.088, -9.834, 12.308], [-5.783, -1.417, 12.334], [-5.84, -7.042, 12.29], [-0.827, -1.41, 12.35], [-0.848, -7.095, 12.301], [-9.097, -4.259, 12.339], [-9.05, -9.903, 12.284], [-7.401, -0.019, 12.506], [-7.44, -5.621, 12.502], [-2.482, -2.82, 12.537], [-2.485, -8.45, 12.598], [-6.638, -4.149, 13.984], [-6.604, -9.816, 13.821], [-8.222, -1.475, 13.999], [-8.266, -7.06, 13.832], [-4.889, -2.805, 13.608], [-4.911, -8.402, 13.62], [-3.285, -1.379, 14.003], [-3.319, -6.857, 13.814], [0.001, -5.715, 13.673], [0.124, -11.227, 13.717], [-9.935, -2.832, 13.624], [-9.919, -8.497, 13.634], [-4.993, -11.187, 13.648], [-5.089, -5.667, 13.685], [-1.658, -4.238, 14.006], [-1.63, -10.022, 13.819], [-14.028, -10.188, 15.916], [-13.427, -7.744, 15.621], [-12.798, -5.336, 15.386], [-12.39, -2.816, 15.357], [-11.954, -11.578, 15.41], [-11.343, -9.16, 15.626], [-10.734, -6.716, 15.93], [-10.245, -4.159, 15.742], [-9.563, -12.829, 15.75], [-9.127, -10.201, 15.962], [-8.521, -7.787, 15.681], [-7.725, -5.421, 15.255], [-7.423, -2.817, 15.423], [-7.132, -11.465, 15.264], [-6.335, -9.107, 15.672], [-15.635, -6.698, 15.955], [-15.2, -4.071, 15.733], [-14.53, -12.735, 15.733], [-15.451, -10.995, 17.814], [-14.852, -8.447, 17.892], [-14.263, -5.874, 17.822], [-13.75, -3.397, 17.73], [-13.196, -12.204, 17.76], [-12.651, -9.711, 17.801], [-12.128, -7.184, 17.803], [-11.578, -4.692, 17.761], [-11.025, -2.242, 17.736], [-10.508, -11.021, 17.828], [-9.917, -8.448, 17.899], [-9.317, -5.897, 17.824], [-8.785, -3.423, 17.724], [-8.245, -12.215, 17.772], [-7.681, -9.704, 17.817], [-7.173, -7.184, 17.812], [-6.609, -4.679, 17.762], [-6.072, -2.213, 17.716], [-14.04, -10.321, 19.968], [-13.489, -7.818, 19.968], [-12.938, -5.316, 19.968], [-12.388, -2.814, 19.968], [-11.837, -11.572, 19.968], [-11.286, -9.07, 19.968], [-10.735, -6.567, 19.968], [-10.184, -4.065, 19.968], [-9.634, -12.823, 19.968], [-9.083, -10.321, 19.968], [-8.532, -7.818, 19.968], [-7.982, -5.316, 19.968], [-7.431, -2.814, 19.968], [-6.88, -11.572, 19.968], [-6.329, -9.07, 19.968], [-15.692, -6.567, 19.968], [-15.141, -4.065, 19.968], [-14.59, -12.823, 19.968], [-15.416, -10.946, 22.072], [-14.866, -8.444, 22.072], [-14.315, -5.942, 22.072], [-13.764, -3.44, 22.072], [-13.214, -12.197, 22.072], [-12.663, -9.695, 22.072], [-12.112, -7.193, 22.072], [-11.561, -4.691, 22.072], [-11.011, -2.189, 22.072], [-10.46, -10.946, 22.072], [-9.909, -8.444, 22.072], [-9.358, -5.942, 22.072], [-8.808, -3.44, 22.072], [-8.257, -12.197, 22.072], [-7.706, -9.695, 22.072], [-7.155, -7.193, 22.072], [-6.605, -4.691, 22.072], [-6.054, -2.189, 22.072]]}, "structure_relaxed_by_DFT": {"cell_angstrom": [[-9.913, 0.0, 0.0], [0.0, -11.26, 0.0], [0.0, 0.0, 27.572]], "elements": ["Mo", "Mo", "Mo", "Mo", "N", "N", "N", "N", "N", "N", "N", "N", "Mo", "Mo", "Mo", "Mo", "Mo", "Mo", "N", "N", "N", "N", "N", "N", "Mo", "Mo", "Mo", "Mo", "N", "N", "Mo", "Mo", "Mo", "Mo", "Mo", "Mo", "N", "N", "N", "N", "N", "N", "N", "N", "Mo", "Mo", "Mo", "Mo", "N", "N", "N", "N", "N", "N", "Mo", "Mo", "Mo", "Mo", "Mo", "Mo", "Mo", "Mo", "N", "N", "Mo", "Mo", "Mo", "Mo", "N", "N", "N", "N", "N", "N", "N", "N", "Mo", "Mo", "Mo", "Mo", "N", "N", "N", "N", "Mo", "Mo", "N", "N", "Mo", "Mo", "Mo", "Mo", "Mo", "Mo", "N", "N", "V", "V", "V", "V", "V", "V", "V", "V", "V", "V", "V", "V", "V", "V", "V", "V", "V", "V", "V", "V", "V", "V", "V", "V", "V", "V", "V", "V", "V", "V", "V", "V", "V", "V", "V", "V", "V", "V", "V", "V", "V", "V", "V", "V", "V", "V", "V", "V", "V", "V", "V", "V", "V", "V", "V", "V", "V", "V", "V", "V", "V", "V", "V", "V", "V", "V", "V", "V", "V", "V", "V", "V"], "positions_angstrom": [[-7.475, -2.779, 6.731], [-7.475, -8.408, 6.731], [-2.439, -11.222, 6.731], [-2.439, -5.592, 6.731], [-3.948, -4.278, 6.703], [-3.948, -9.908, 6.703], [-5.965, -1.464, 6.704], [-5.965, -7.094, 6.704], [-2.324, -1.337, 5.5], [-2.324, -6.967, 5.5], [-7.59, -4.153, 5.5], [-7.59, -9.783, 5.5], [-7.416, -11.231, 6.699], [-7.416, -5.601, 6.699], [-2.496, -2.785, 6.699], [-2.496, -8.415, 6.699], [-4.79, -2.896, 7.994], [-4.79, -8.526, 7.994], [-6.64, -4.12, 8.051], [-6.64, -9.75, 8.051], [-3.273, -1.305, 8.051], [-3.273, -6.935, 8.051], [-8.922, -1.385, 6.776], [-8.922, -7.015, 6.776], [-9.874, -5.629, 8.04], [-9.874, -11.259, 8.04], [-0.04, -2.813, 8.04], [-0.04, -8.443, 8.04], [-0.991, -4.2, 6.777], [-0.991, -9.83, 6.777], [-5.124, -0.081, 7.994], [-5.124, -5.71, 7.994], [-2.546, -2.824, 9.38], [-2.546, -8.454, 9.38], [-7.367, -0.009, 9.38], [-7.367, -5.639, 9.38], [-9.088, -4.269, 9.497], [-9.088, -9.899, 9.497], [-0.826, -1.454, 9.497], [-0.826, -7.084, 9.497], [-5.782, -1.454, 9.498], [-5.782, -7.084, 9.498], [-4.131, -4.269, 9.498], [-4.131, -9.899, 9.498], [-2.41, -0.009, 9.615], [-2.41, -5.639, 9.615], [-7.503, -2.824, 9.615], [-7.503, -8.454, 9.615], [-1.656, -4.116, 10.917], [-1.667, -9.764, 10.934], [-8.254, -1.332, 10.922], [-8.266, -6.938, 10.908], [-3.3, -1.499, 10.944], [-3.295, -7.103, 10.958], [-9.835, -2.813, 10.805], [-9.825, -8.444, 10.844], [-4.924, -5.642, 10.867], [-4.878, -11.279, 10.873], [-4.997, -2.833, 10.838], [-5.01, -8.458, 10.875], [-0.084, -0.0, 10.842], [-0.1, -5.623, 10.839], [-6.614, -4.271, 10.94], [-6.604, -9.936, 10.942], [-7.448, -2.822, 12.358], [-7.458, -8.448, 12.289], [-2.476, -11.272, 12.298], [-2.44, -5.63, 12.31], [-4.104, -4.235, 12.303], [-4.086, -9.851, 12.298], [-5.796, -1.415, 12.296], [-5.842, -7.046, 12.283], [-0.829, -1.436, 12.307], [-0.847, -7.075, 12.298], [-9.097, -4.247, 12.306], [-9.057, -9.879, 12.282], [-7.412, -0.018, 12.477], [-7.443, -5.633, 12.474], [-2.487, -2.828, 12.515], [-2.483, -8.461, 12.547], [-6.654, -4.148, 13.961], [-6.6, -9.841, 13.798], [-8.216, -1.495, 13.975], [-8.282, -7.039, 13.8], [-4.903, -2.814, 13.598], [-4.9, -8.437, 13.608], [-3.277, -1.383, 13.977], [-3.338, -6.887, 13.795], [-0.0, -5.68, 13.654], [0.122, -11.235, 13.69], [-9.956, -2.827, 13.618], [-9.946, -8.475, 13.62], [-5.007, -11.223, 13.627], [-5.086, -5.675, 13.666], [-1.678, -4.24, 13.988], [-1.618, -10.011, 13.804], [-14.015, -10.167, 15.86], [-13.442, -7.756, 15.612], [-12.812, -5.344, 15.346], [-12.394, -2.816, 15.305], [-11.928, -11.587, 15.373], [-11.337, -9.162, 15.612], [-10.755, -6.739, 15.883], [-10.217, -4.188, 15.756], [-9.586, -12.831, 15.743], [-9.103, -10.191, 15.912], [-8.518, -7.79, 15.659], [-7.728, -5.423, 15.204], [-7.418, -2.822, 15.386], [-7.145, -11.479, 15.214], [-6.34, -9.114, 15.66], [-15.67, -6.717, 15.903], [-15.164, -4.088, 15.725], [-14.563, -12.706, 15.727], [-15.411, -11.016, 17.794], [-14.862, -8.449, 17.841], [-14.292, -5.865, 17.786], [-13.755, -3.399, 17.717], [-13.183, -12.22, 17.722], [-12.645, -9.724, 17.763], [-12.136, -7.186, 17.765], [-11.592, -4.687, 17.726], [-11.02, -2.245, 17.722], [-10.486, -11.042, 17.79], [-9.912, -8.456, 17.846], [-9.352, -5.885, 17.801], [-8.783, -3.429, 17.704], [-8.24, -12.231, 17.734], [-7.668, -9.715, 17.78], [-7.186, -7.186, 17.778], [-6.611, -4.669, 17.728], [-6.068, -2.218, 17.7], [-14.038, -10.328, 19.865], [-13.487, -7.826, 19.865], [-12.936, -5.324, 19.865], [-12.386, -2.822, 19.865], [-11.835, -11.579, 19.865], [-11.284, -9.077, 19.865], [-10.733, -6.575, 19.865], [-10.182, -4.073, 19.865], [-9.632, -12.83, 19.865], [-9.081, -10.328, 19.865], [-8.53, -7.826, 19.865], [-7.98, -5.324, 19.865], [-7.429, -2.822, 19.865], [-6.878, -11.579, 19.865], [-6.327, -9.077, 19.865], [-15.69, -6.575, 19.865], [-15.139, -4.073, 19.865], [-14.588, -12.83, 19.865], [-15.414, -10.954, 21.969], [-14.864, -8.451, 21.969], [-14.313, -5.949, 21.969], [-13.762, -3.447, 21.969], [-13.212, -12.205, 21.969], [-12.661, -9.702, 21.969], [-12.11, -7.2, 21.969], [-11.559, -4.698, 21.969], [-11.009, -2.196, 21.969], [-10.458, -10.954, 21.969], [-9.907, -8.451, 21.969], [-9.356, -5.949, 21.969], [-8.806, -3.447, 21.969], [-8.255, -12.205, 21.969], [-7.704, -9.702, 21.969], [-7.153, -7.2, 21.969], [-6.603, -4.698, 21.969], [-6.052, -2.196, 21.969]]}, "notes_on_the_results": {"warnings": ["The ceramic's top, from which the height is taken, is at its highest N, and 0.28 Å above the bare face's. Of the atoms in its outer 1 Å, 6 of 8 N have risen by 0.12 to 0.30 Å and 3 of 8 Mo have risen by 0.12 to 0.16 Å. The rest have kept their heights within 0.1 Å.", "By PET-MAD's energies of known phases, these two would react, by 0.57 eV an atom. This is their contact before any new phase has grown."]}, "run_times": ["search of a film's placings with PET-MAD (168 atoms): 100 s on 16 vCPUs (AMD EPYC).", "r²SCAN+rVV10 relaxation of a slab, 5 runs (72 to 168 atoms): 40 to 645 s each on 16 vCPUs (AMD EPYC, Intel Xeon)."]}